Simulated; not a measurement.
{"formula": "MgGeO3", "space_group": "P2_1/m", "property": "band gap under pressure", "method": {"name": "r²SCAN+rVV10, from cells of slightly less and more volume with the shape and atoms relaxed, at 0 K", "program": "dft", "known_error": "In our tests of r²SCAN on nine mostly stiff crystals without moments, the gap's dE/d ln V was on average 1.0 eV from the measured one and its dE/dP 7 meV per GPa, though a soft crystal's error per GPa can be many times that."}, "notes": ["Its molecules, chains or layers are only weakly bound to one another, so the modulus, and any slope per GPa, is rough.", "The remaining notes are on the crystal's structure and ground state.", "The gap in r²SCAN+rVV10 is typically 20 to 30% too narrow, by our tests."], "caution": "Some of these results are doubtful; see the notes after them.", "structure": {"cell": {"a": 5.544, "b": 2.977, "c": 7.28, "beta": 99.1}, "sites": [["Mg", "2e", 0.1882, 0.25, 0.1385], ["Ge", "2e", 0.2827, 0.25, 0.6997], ["O", "2e", 0.0713, 0.25, 0.8556], ["O", "2e", 0.5788, 0.25, 0.8145], ["O", "2e", 0.7678, 0.25, 0.4361]], "relaxed_in": "r²SCAN+rVV10", "starting_structure": "a calculated one from the Alexandria database"}, "values": {"gap_slope_with_pressure_meV_per_GPa": 1.8, "gap_slope_with_log_volume_eV": -0.1, "least_direct_gap_slope_with_log_volume_eV": 0.69, "hydrostatic_bulk_modulus_GPa": 54.0}, "measured": ["Measured on MgGeO3 (ilmenite, R-3): bulk modulus 195 GPa (diamond-anvil powder XRD).", "Measured on MgGeO3 (R-3): bulk modulus 180 GPa (single crystal, high-pressure single-crystal X-ray diffraction)."], "ground_state": {"method": "r²SCAN+rVV10", "program": "dft", "energy_above_hull_meV_per_atom": 68, "band_gap_eV": 3.86, "magnetic_order": "none"}, "notes_on_the_results": {"notes": ["With 2% less and more volume (steps of 0.02 in ln V), and the shape and atoms relaxed, the pressure changes by +1.21 and −0.95 GPa, which is a bulk modulus of 54.0 GPa. Each 1% of volume changes a by 0.05%, b by 0.12% and c by 0.77%, and the angles too.", "The r²SCAN+rVV10 gap changes by +4 meV when squeezed and by 0 meV when stretched, so dE/d ln V is −0.10 eV and dE/dP is 1.8 meV per GPa. The two sides differ, so that slope is rough.", "The least direct gap changes by −12 meV when squeezed and by +15 meV when stretched, so its dE/d ln V is 0.69 eV and its dE/dP is −12.8 meV per GPa.", "A slope of under 1 eV in the volume is within the method's error, so even its sign is unsure.", "The remaining notes are on the crystal's structure and ground state.", "Another structure of this formula, a measured one (COD 9003753) in space group R-3, lies 68 meV per atom below the crystal."]}, "run_times": {"this_property": ["r²SCAN+rVV10 relaxation in a fixed cell, 7 runs (10 atoms, 320 k-points): from 8 s (1 step) to 21 s (5 steps) on 16 vCPUs (AMD EPYC), summing to 81 s.", "r²SCAN+rVV10 single point with band energies, 3 runs (10 atoms): from 9 s (84 k-points, bands at 86 k-points) to 9 s (72 k-points, bands at 69 k-points) on 4 vCPUs (AMD EPYC), summing to 27 s.", "Together these used 23 vCPU-minutes."]}}